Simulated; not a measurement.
{"formula": "Hg2P2O7·2H2O", "space_group": "P-1", "property": "point defect", "of": {"defect": "interstitial H"}, "method": {"name": "HSE06 supercell at one k-point, with the atoms held where r²SCAN left them after a search in PBEsol, and corrected for its size", "program": "VASP 6.6.1, with our DFT code for the band gap and the permittivities, and pydefect 0.10.1 for the correction", "known_error": "Hydrogen's levels were 0.09 eV from measured ones on average in eight semiconductors, though in wide gaps it came out deep where a shallow state is also seen."}, "notes": ["Charges from +1 to −1 were calculated, in a supercell of 102 atoms whose images lie 10.4 Å apart. There, at one mean-value k-point, away from Γ, VASP relaxed eleven defect structures with PBEsol, and then, with r²SCAN, the best at each charge that the defect held. A relaxation stops, often at its first step in the second functional, once it is predicted to gain under 4 meV more in the first or 8 meV in the second, and that gain is counted. One that runs out of steps may have up to 50 meV left. The size correction (after Kumagai and Oba) uses a static permittivity of 7.5 to 12.1 by axis.", "Only its likeliest places were calculated, so a lower one may have been missed. Only the nearest neighbours are listed, so longer bonds may be left out.", "The remaining notes are on the crystal's structure and ground state.", "The gap in r²SCAN is typically 20 to 30% too narrow, by our tests."], "caution": "Some of these results are doubtful; see the notes after them.", "structure": {"cell": {"a": 6.949, "b": 7.444, "c": 7.968, "alpha": 84.65, "beta": 75.13, "gamma": 72.69}, "sites": [["Hg", "2i", 0.1938, 0.2275, 0.0246], ["Hg", "2i", 0.2571, 0.6398, 0.255], ["H", "2i", 0.1737, 0.279, 0.5143], ["H", "2i", 0.189, 0.1088, 0.6444], ["H", "2i", 0.2051, 0.0384, 0.3721], ["H", "2i", 0.4246, 0.9646, 0.2493], ["P", "2i", 0.2244, 0.5351, 0.6875], ["P", "2i", 0.3306, 0.7965, 0.86], ["O", "2i", 0.0072, 0.4321, 0.2269], ["O", "2i", 0.1171, 0.1725, 0.555], ["O", "2i", 0.1622, 0.7646, 0.018], ["O", "2i", 0.2718, 0.4866, 0.4975], ["O", "2i", 0.2746, 0.7331, 0.694], ["O", "2i", 0.2783, 0.9738, 0.2605], ["O", "2i", 0.3109, 0.0068, 0.8211], ["O", "2i", 0.3613, 0.3874, 0.7841], ["O", "2i", 0.4526, 0.315, 0.1316]], "relaxed_in": "r²SCAN", "starting_structure": "a measured one from the Crystallography Open Database"}, "values": {"host_band_gap_eV": 3.77, "stable_charges": [1, -1], "transition_levels": [{"charges": "+1/-1", "above_valence_band_eV": 3.21, "below_conduction_band_eV": 0.56}]}, "ground_state": {"method": "r²SCAN", "program": "our DFT code", "energy_above_hull_meV_per_atom": 5, "magnetic_order": "none"}, "notes_on_the_results": {"notes": ["VASP then ran HSE06 on three of the defect's structures and on the perfect cell, with the atoms held. Those are the states that were stable in r²SCAN or might become so, and the hybrid hasn't tested any other charge. The valence-band top is the perfect cell's highest level, moved by r²SCAN's step from its k-point to the true top, and the gap of 3.8 eV is HSE06's by our DFT code. These values leave out spin–orbit coupling, which narrows the ground state's gap by 0.03 eV.", "As the Fermi level rises through the gap, the defect's charge goes from +1 to −1. (+1/−1) lies 3.21 eV above the valence-band top and 0.56 eV below the conduction-band bottom. It takes more than one electron at once (negative U), and there the charge 0 lies 0.33 eV higher.", "Counting from the valence-band top, the study from r²SCAN's energies, in the same gap, has (+1/−1) at 3.07 eV.", "At a charge of +1, it has 1 O at 0.98 Å. At a charge of −1, it has 1 Hg at 1.59 Å, and 2 O atoms have moved 0.6 to 0.8 Å away from it.", "Not every starting structure settled in the search for a distortion that traps an electron at a charge of +1, so a lower state at a charge of 0 may have been missed.", "HSE06 often makes so wide a gap too narrow, by a few tenths of an eV or, in the widest, by over 2 eV, so levels may lie further from one edge or both than is given, and one just inside the true gap may be missed."]}, "run_times": {"this_property": ["Our DFT code, r²SCAN single point, 2 runs (34 atoms): 8 s (36 k-points) and 19 s (120 k-points) on 16 vCPUs.", "Our DFT code, HSE06 single point with band energies (34 atoms, 36 k-points, bands at 1 k-point): 2.5 min on 32 vCPUs (AMD EPYC).", "Our DFT code, r²SCAN single point with band energies (34 atoms, 60 k-points, bands at 4 k-points): 10 s on 16 vCPUs (AMD EPYC).", "Our DFT code, r²SCAN DFPT Γ-point phonons, permittivity and Born charges with their ground state (34 atoms, 48 k-points, further k-points of its own for the field's response): 2.9 min on 16 vCPUs (AMD EPYC).", "pydefect, finite-size charge corrections, 17 runs: 2 to 6 s each on 4 vCPUs, summing to 53 s.", "Its runs, timed or not, include those on the perfect crystal, and the semilocal search for the defect's structures."]}}